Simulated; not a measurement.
{"material": "amorphous SiO₂/largely crystalline HfO₂ with an oxide layer of 75% Lu and 25% Dy", "family": "dipole layers between amorphous silica and largely crystalline hafnia", "design": {"dopant": "Dy", "codopant": "Lu", "share": 75}, "added_cations_1e14_per_cm2": {"Dy": 1.81, "Lu": 5.44}, "method": "Learned potentials made this structure. NEP89 quenched the two films, and PET-MAD relaxed them, and then, with every mass set to 25 u, melted the middle of the stack at 5000 K, held it at 3200 K for 4.5 ps, cooled it to 1400 K in 9 ps and then to 100 K, and relaxed it. r²SCAN in our DFT code at 500 eV (PAW, Γ point, dipole correction) then relaxed it for up to 12 steps, towards 0.12 eV/Å. Atoms tagged 0 stayed where the potentials put them, and those tagged 2 moved as one body. The undoped stacks' and crystalline oxides' values were calculated beforehand in our DFT code, with the same PAW files. A threshold shift is the vacuum step of a blank, which is the same stack with a layer of HfO₂, less this stack's. The learned potential is poor for open 4f shells, so it melted Y in place of Dy, and only the DFT relaxation tells the two apart. There Dy is trivalent, with its 4f electrons held in the core, so their levels are left out of the gap.", "check_against_measurements": "This method missed its check: for six elements, differences between mean shifts were 0.32 V off, where 0.25 was allowed and predicting no change gives 0.44. That supports a large change's direction, and not its size. The other quantities are unchecked. Measured with Dy alone, in other stacks: about −0.25 V from a 1 nm cap, of which an unknown share reached the interface (Van Elshocht et al., Journal of Vacuum Science and Technology B 27, 209, 2009). No measured shift was compared for Lu.", "limits": "There is no silicon channel, gate metal or fixed charge, and the layer was put at the interface by hand. The potentials have no explicit long-range electrostatics. PET-MAD's energies favour large dipoles more than r²SCAN's do, so it probably exaggerates differences between layers. The slab's free faces can set its gap. The melt's height is fixed by an assumed volume for each oxide, which the added thickness mostly repeats.", "note": "This is one small glass. Its step scatters from glass to glass by 0.6 to 1.2 V, depending on the layer, so only the mean of many is a prediction. A state's shares are as our DFT code divides it among the atoms, and another division would give other shares.", "caution": "Some of these results are doubtful; see the notes after them.", "zero_of_the_shifts": "The blank only adds HfO₂ to HfO₂, which should shift nothing, yet its vacuum step lies 0.26 ± 0.05 V from that of the stack with no layer, for an unknown cause. So the zero of these shifts is unsure by about that much, and those from the blank were mostly more negative than the measured ones.", "threshold_shift_of_all_cells_V": {"mean": -0.384, "standard_error": 0.072, "cells": 127, "mean_from_the_stack_with_no_layer": -0.117}, "r2SCAN": {"vacuum_step_hafnia_less_silica_eV": -2.24, "slab_gap_eV": 3.225, "highest_filled_state_shares": {"Si": 0.04, "O": 0.95, "Hf": 0.0, "Lu": 0.0, "Dy": 0.01}, "lowest_empty_state_shares": {"Si": 0.0, "O": 0.39, "Hf": 0.6, "Lu": 0.0, "Dy": 0.0}, "threshold_shift_V": 0.387, "largest_force_left_eV_per_angstrom": 0.201, "dopants": {"Dy": {"effective_coordination_number": 5.3, "oxygen_bond_angstrom": 2.267, "share_of_its_oxygens_on_Si": 0.58, "share_of_its_oxygens_on_Hf": 0.33}, "Lu": {"effective_coordination_number": 4.8, "oxygen_bond_angstrom": 2.163, "share_of_its_oxygens_on_Si": 0.29, "share_of_its_oxygens_on_Hf": 0.62}}, "Si_O_Si_bridges": 43, "oxygens_on_one_Si": 10, "O_O_bonds": 0}, "structure_from_the_learned_potentials": {"cell_angstrom": [10.5, 10.5, 29.0], "elements": "Si Si Si O O O O O Si O O O O O O O O O Si O Si O O O Si O O O O O Si O Si O O Si Si O Si Si Si O O O Si O O O Si O O Si O Si Si O O O O O O O O Si O O O Si Si O Si Si Hf O O Hf Hf O Hf O O O O O O Hf O Hf O Hf Hf O O Hf Hf O O O O Hf O O Hf O O O O Hf Hf Hf O Hf O O O O O Hf O O O O O Hf O Hf Hf O Hf O O O Hf O Hf O O O O O Hf O O O Lu Lu O Dy O O O Lu O O O O Lu O Lu Lu O Dy O O", "tags": "10100011001001011011010010101011010110001111011001101101000110010101100012212221222112122222121212221112112111221111212111212122111122222121112111111111111111111111", "positions_angstrom": [[5.575, 7.478, 11.282], [5.356, 6.507, 5.81], [5.436, 1.626, 9.187], [4.18, 5.397, 5.649], [1.628, 4.806, 5.577], [1.114, 8.47, 7.744], [4.939, 2.68, 10.227], [5.852, 2.08, 14.677], [8.049, 5.33, 6.022], [6.78, 2.412, 8.474], [10.099, 1.609, 12.621], [6.089, 2.103, 5.958], [2.906, 4.525, 7.873], [5.873, 3.607, 12.613], [0.042, 10.028, 5.945], [8.283, 3.986, 11.762], [4.215, 6.782, 11.959], [6.75, 5.894, 5.216], [3.399, 5.5, 9.056], [5.705, 8.94, 12.017], [1.043, 8.726, 6.152], [5.481, 7.965, 9.738], [2.514, 9.02, 5.592], [9.442, 9.755, 8.278], [0.073, 1.751, 9.552], [4.476, 9.098, 7.496], [3.47, 9.792, 10.907], [7.927, 3.803, 6.53], [1.464, 10.264, 12.507], [8.487, 1.21, 6.727], [9.53, 4.314, 10.833], [1.331, 1.472, 10.563], [0.017, 8.71, 8.902], [0.096, 5.056, 11.792], [3.513, 2.834, 5.936], [1.171, 1.368, 12.212], [8.849, 0.842, 11.881], [0.571, 7.324, 5.491], [4.574, 1.642, 6.309], [4.758, 7.742, 8.33], [6.024, 2.043, 13.048], [9.214, 1.078, 10.267], [5.755, 0.246, 10.002], [4.946, 0.926, 12.491], [0.358, 5.767, 5.93], [10.316, 3.329, 9.802], [0.845, 9.423, 10.077], [5.62, 6.753, 7.392], [9.351, 6.058, 8.456], [2.422, 5.488, 10.378], [8.726, 5.132, 9.618], [4.083, 9.208, 5.915], [4.894, 5.308, 9.527], [0.484, 5.458, 13.321], [9.804, 0.37, 7.149], [9.758, 7.369, 9.315], [4.896, 7.964, 5.19], [0.142, 5.61, 7.551], [4.504, 1.344, 7.914], [7.448, 1.448, 12.432], [0.393, 4.421, 14.53], [0.369, 1.413, 7.854], [4.37, 0.25, 5.491], [2.666, 6.423, 11.656], [9.456, 5.36, 5.195], [1.854, 7.801, 11.674], [3.315, 7.041, 8.496], [1.952, 9.356, 11.256], [4.98, 10.265, 11.362], [8.207, 6.273, 7.342], [3.06, 4.377, 6.25], [7.349, 2.369, 6.938], [5.218, 0.95, 16.196], [9.934, 5.162, 23.753], [6.438, 7.969, 23.809], [4.538, 4.5, 19.813], [1.188, 9.12, 23.378], [9.936, 10.412, 23.754], [8.185, 3.869, 23.382], [8.906, 9.769, 12.279], [1.186, 7.65, 21.987], [1.185, 5.126, 21.795], [2.935, 5.162, 23.749], [3.245, 0.895, 15.769], [10.03, 0.248, 20.065], [2.936, 1.286, 22.279], [8.671, 8.254, 18.994], [8.188, 9.119, 23.382], [6.433, 2.719, 23.81], [6.435, 1.283, 22.284], [1.186, 3.87, 23.377], [8.184, 2.398, 21.996], [6.403, 3.856, 19.673], [2.937, 6.536, 22.279], [8.196, 6.429, 19.407], [4.695, 10.375, 21.796], [4.44, 9.705, 17.612], [2.937, 7.972, 23.804], [4.692, 5.126, 21.797], [4.687, 3.87, 23.379], [5.293, 1.679, 18.059], [9.514, 3.124, 19.534], [1.532, 10.168, 19.72], [8.187, 7.649, 21.993], [5.891, 7.274, 17.28], [2.55, 3.951, 19.444], [8.185, 5.123, 21.799], [4.749, 0.268, 19.433], [5.964, 8.13, 15.451], [7.641, 2.516, 18.942], [4.689, 7.65, 21.991], [9.934, 1.284, 22.282], [2.893, 1.094, 20.094], [8.311, 5.561, 17.734], [10.027, 6.075, 20.196], [6.237, 6.541, 20.074], [8.185, 10.374, 21.799], [2.599, 5.3, 17.65], [6.436, 5.16, 23.756], [8.184, 0.602, 18.136], [0.625, 4.886, 17.888], [3.209, 9.025, 19.658], [1.185, 10.375, 21.795], [9.208, 8.539, 13.8], [9.939, 7.971, 23.805], [8.104, 9.962, 19.735], [4.69, 9.12, 23.38], [1.184, 2.399, 21.988], [0.521, 4.33, 19.803], [7.7, 3.063, 17.092], [4.047, 8.359, 14.914], [3.505, 6.339, 19.76], [6.438, 6.533, 22.283], [4.687, 2.4, 21.99], [9.936, 6.535, 22.281], [6.437, 10.41, 23.758], [2.938, 10.412, 23.748], [0.126, 2.189, 16.188], [2.934, 2.722, 23.803], [10.301, 6.886, 13.639], [4.829, 7.75, 18.97], [1.16, 10.082, 17.763], [9.937, 2.721, 23.806], [2.705, 7.094, 16.816], [1.912, 2.643, 15.11], [7.072, 5.266, 13.381], [2.833, 4.455, 15.88], [6.41, 4.203, 10.418], [5.484, 5.934, 14.845], [6.711, 6.392, 11.552], [6.453, 9.99, 15.724], [9.566, 4.111, 16.339], [7.51, 7.652, 14.251], [4.598, 4.885, 17.872], [6.588, 1.096, 20.206], [8.048, 4.778, 15.089], [2.748, 9.34, 16.422], [2.07, 2.311, 13.096], [3.445, 6.286, 14.8], [9.885, 0.376, 16.848], [9.9, 9.522, 15.292], [6.496, 4.937, 16.659], [2.157, 5.728, 13.083], [6.065, 9.186, 19.661]]}, "structure_after_r2SCAN": {"cell_angstrom": [10.5, 10.5, 29.0], "elements": "Si Si Si O O O O O Si O O O O O O O O O Si O Si O O O Si O O O O O Si O Si O O Si Si O Si Si Si O O O Si O O O Si O O Si O Si Si O O O O O O O O Si O O O Si Si O Si Si Hf O O Hf Hf O Hf O O O O O O Hf O Hf O Hf Hf O O Hf Hf O O O O Hf O O Hf O O O O Hf Hf Hf O Hf O O O O O Hf O O O O O Hf O Hf Hf O Hf O O O Hf O Hf O O O O O Hf O O O Lu Lu O Dy O O O Lu O O O O Lu O Lu Lu O Dy O O", "tags": "10100011001001011011010010101011010110001111011001101101000110010101100012212221222112122222121212221112112111221111212111212122111122222121112111111111111111111111", "positions_angstrom": [[5.693, 7.423, 11.244], [5.356, 6.507, 5.81], [5.449, 1.604, 9.184], [4.18, 5.397, 5.649], [1.628, 4.806, 5.577], [1.114, 8.47, 7.744], [4.958, 2.636, 10.25], [6.045, 2.008, 14.679], [8.049, 5.33, 6.022], [6.78, 2.412, 8.474], [10.24, 1.586, 12.568], [6.089, 2.103, 5.958], [2.906, 4.525, 7.873], [6.026, 3.549, 12.596], [0.042, 10.028, 5.945], [8.385, 3.836, 11.648], [4.357, 6.683, 11.921], [6.75, 5.894, 5.216], [3.433, 5.492, 9.033], [5.81, 8.888, 11.974], [1.043, 8.726, 6.152], [5.515, 7.938, 9.719], [2.514, 9.02, 5.592], [9.442, 9.755, 8.278], [0.145, 1.726, 9.506], [4.476, 9.098, 7.496], [3.566, 9.794, 10.866], [7.927, 3.803, 6.53], [1.573, 10.24, 12.458], [8.487, 1.21, 6.727], [9.636, 4.216, 10.753], [1.422, 1.441, 10.485], [0.017, 8.71, 8.902], [0.234, 4.798, 11.786], [3.513, 2.834, 5.936], [1.296, 1.338, 12.124], [8.99, 0.792, 11.853], [0.571, 7.324, 5.491], [4.574, 1.642, 6.309], [4.758, 7.742, 8.33], [6.192, 1.991, 13.021], [9.303, 1.065, 10.243], [5.84, 0.23, 9.975], [5.098, 0.869, 12.499], [0.358, 5.767, 5.93], [10.412, 3.307, 9.674], [0.887, 9.375, 10.081], [5.62, 6.753, 7.392], [9.351, 6.058, 8.456], [2.471, 5.473, 10.354], [8.799, 5.103, 9.617], [4.083, 9.208, 5.915], [4.933, 5.273, 9.471], [0.697, 5.279, 13.267], [9.804, 0.37, 7.149], [9.742, 7.376, 9.316], [4.896, 7.964, 5.19], [0.142, 5.61, 7.551], [4.504, 1.344, 7.914], [7.599, 1.37, 12.444], [0.769, 4.318, 14.533], [0.369, 1.413, 7.854], [4.37, 0.25, 5.491], [2.797, 6.404, 11.61], [9.456, 5.36, 5.195], [2.012, 7.789, 11.659], [3.315, 7.041, 8.496], [2.052, 9.334, 11.205], [5.087, 10.222, 11.339], [8.207, 6.273, 7.342], [3.06, 4.377, 6.25], [7.349, 2.369, 6.938], [5.693, 0.477, 15.981], [10.438, 4.119, 23.504], [6.941, 6.926, 23.559], [4.959, 3.594, 19.553], [1.692, 8.077, 23.128], [10.44, 9.369, 23.505], [8.689, 2.826, 23.133], [9.069, 9.71, 12.213], [1.69, 6.607, 21.738], [1.688, 4.083, 21.546], [3.439, 4.119, 23.499], [3.717, 0.35, 15.544], [10.519, -0.593, 19.849], [3.44, 0.243, 22.029], [9.181, 7.353, 18.822], [8.692, 8.076, 23.132], [6.937, 1.676, 23.56], [6.939, 0.24, 22.034], [1.689, 2.827, 23.127], [8.687, 1.356, 21.746], [6.85, 3.043, 19.387], [3.441, 5.493, 22.029], [8.667, 5.528, 19.185], [5.198, 9.332, 21.547], [5.054, 9.196, 17.19], [3.441, 6.929, 23.555], [5.195, 4.083, 21.548], [5.19, 2.827, 23.13], [5.775, 1.058, 17.923], [9.984, 2.247, 19.071], [2.02, 9.263, 19.458], [8.69, 6.606, 21.743], [6.41, 6.686, 17.138], [3.034, 3.048, 19.006], [8.689, 4.08, 21.549], [5.269, -0.605, 19.117], [6.327, 7.683, 15.408], [8.021, 1.684, 18.596], [5.192, 6.607, 21.741], [10.438, 0.241, 22.032], [3.399, 0.138, 19.856], [8.629, 4.682, 17.505], [10.488, 5.095, 19.955], [6.745, 5.633, 19.901], [8.689, 9.331, 21.55], [3.022, 4.684, 17.418], [6.939, 4.117, 23.506], [8.619, -0.237, 17.892], [1.076, 4.224, 17.665], [3.721, 8.143, 19.131], [1.688, 9.332, 21.545], [9.391, 8.362, 13.633], [10.443, 6.928, 23.555], [8.585, 9.084, 19.463], [5.194, 8.077, 23.13], [1.688, 1.356, 21.738], [1.003, 3.408, 19.471], [8.093, 2.208, 16.728], [4.442, 7.818, 14.748], [3.852, 5.432, 19.804], [6.941, 5.49, 22.033], [5.19, 1.358, 21.74], [10.439, 5.492, 22.031], [6.94, 9.367, 23.508], [3.441, 9.37, 23.498], [0.68, 1.727, 15.969], [3.438, 1.679, 23.553], [10.44, 6.692, 13.465], [5.338, 6.725, 18.833], [1.629, 9.502, 17.534], [10.44, 1.678, 23.557], [3.124, 6.475, 16.62], [2.502, 2.073, 14.978], [7.492, 5.161, 13.24], [3.455, 3.865, 15.701], [6.442, 4.153, 10.381], [5.909, 5.521, 14.736], [6.827, 6.322, 11.469], [6.873, 9.6, 15.301], [9.959, 3.543, 16.084], [7.807, 7.282, 14.11], [5.085, 4.588, 17.834], [7.08, 0.187, 19.947], [8.395, 4.232, 14.845], [3.244, 8.772, 16.256], [2.283, 2.242, 12.955], [3.87, 5.762, 14.568], [10.384, -0.051, 16.702], [10.216, 9.19, 15.128], [6.821, 4.1, 16.277], [2.326, 5.635, 12.99], [6.528, 8.295, 19.358]]}, "notes_on_the_results": {"known_limit": "Where our DFT code holds a lanthanide's 4f shell in the core, it uses pslibrary's PAW files with an added f projector. That projector was set by agreement with VASP, so a repeat in VASP isn't wholly independent. "}, "run_times": ["melt and quench of 2 cells with the learned potential PET-MAD, 64 runs (164 atoms): 2,667 to 5,602 s each on 4 vCPUs (AMD EPYC, Intel Xeon).", "r²SCAN relaxation in our DFT code, 127 runs (164 atoms): 112 to 2,844 s each on 16 vCPUs (AMD EPYC, Intel Xeon).", "HSE06 single point in our DFT code, 4 runs (164 atoms): 563 to 2,771 s each on 16 vCPUs (AMD EPYC, Intel Xeon)."]}